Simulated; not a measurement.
{"formula": "Ba2Ga", "space_group": "Pnma", "property": "electric field gradients and quadrupole couplings", "method": {"name": "r²SCAN", "program": "dft", "known_error": "In our tests on 74 crystals, none a known magnet or with a U, 83 quadrupole couplings lay typically 10% from the measured ones, but small ones can be far off, and in four salts with nearly degenerate d orbitals Fe's Mössbauer splittings were mostly 1.6 to 3 times too large."}, "notes": ["The gradients are for atoms at rest. Vzz is the tensor's principal value of largest size. A coupling is the size of eQVzz/h, for the isotope's tabulated quadrupole moment Q (Stone, IAEA, INDC(NDS)-0833, 2021). A site's number counts its element's sites in the structure's order."], "caution": "Some of these results are doubtful; see the notes after them.", "values": {"sites": {"Ba1": {"Vzz_1e21_V_per_m2": 3.21, "asymmetry": 0.45, "isotope": "137Ba", "quadrupole_coupling_size_MHz": 18.3, "highest_NQR_line_MHz": 9.45}, "Ba2": {"Vzz_1e21_V_per_m2": -5.02, "asymmetry": 0.48, "isotope": "137Ba", "quadrupole_coupling_size_MHz": 28.6, "highest_NQR_line_MHz": 14.9}, "Ga": {"Vzz_1e21_V_per_m2": 4.87, "asymmetry": 0.39, "Vzz_axis": "towards a neighbouring Ba", "isotope": "69Ga", "quadrupole_coupling_size_MHz": 20.2, "highest_NQR_line_MHz": 10.3}}}, "structure": {"cell": {"a": 8.248, "b": 5.656, "c": 10.486}, "sites": [["Ba", "4c", 0.0137, 0.25, 0.1773], ["Ba", "4c", 0.1541, 0.25, 0.5822], ["Ga", "4c", 0.2461, 0.25, 0.8978]], "relaxed_in": "r²SCAN", "starting_structure": "a calculated one from the Alexandria database"}, "ground_state": {"method": "r²SCAN", "program": "dft", "energy_above_hull_meV_per_atom": 23, "magnetic_order": "antiferromagnetic", "kind_of_order_is_decided_in_this_method": false}, "notes_on_the_results": {"notes": ["By Löwdin's projections, Ga's p orbital along the axis of Vzz holds 0.68 electrons, and the two across it 0.82 each on average. These counts move charge from anions to cations, so they compare only between sites with like neighbours, and to about 0.03 electron. In our tests an imbalance of under 0.2 electron followed the gradient poorly.", "At Ba1 and Ba2, a coarser mesh of k-points may change the gradient by up to a quarter, or by 0.04 × 10²¹ V/m² where it is small.", "The gradients are those of the magnetic state, whose order, uneven filling of the orbitals or slight distortion can give a site a gradient or an asymmetry that the structure's symmetry forbids. Where it makes a site's atoms differ, the largest is given. Vzz runs from +4.00 to +4.87 at Ga. An NQR line leaves out the hyperfine field of that order, which would split it.", "The remaining notes are on the crystal's structure and ground state.", "Learned potentials relaxed some other structures of this formula and put them higher, and DFT didn't calculate them, so one may still be lower.", "The magnetic order is undecided, since the lowest states are too close to rank with confidence. DFT often gives a metal weak moments that the real one lacks, so this one's may not be real.", "In its magnetic order, a distortion strains the crystal by up to 0.3%, which is averaged out in the structure that is given."]}, "run_times": {"this_property": ["r²SCAN single point with electric field gradients, 2 runs (24 atoms, spin-polarised): 3.1 min (90 k-points) and 4.5 min (192 k-points) on 16 vCPUs (Intel Xeon).", "r²SCAN single point (24 atoms, 90 k-points, spin-polarised): 4.1 min on 16 vCPUs (Intel Xeon).", "Together these used 3.1 vCPU-hours."]}}